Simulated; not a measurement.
{"material": "Hf0.5Zr0.5O2 with Se on 1.56% of the anion sites, stress-free", "series": ["Fluorite oxides with 1 Se on anion sites, in a cell of 32 formula units, stress-free: the host changes", "Hf0.5Zr0.5O2 with n Se on anion sites, in a cell of 32 formula units, stress-free: the number n changes"], "method": "Plane-wave PAW DFT in our DFT code, with static nuclei, in a neutral periodic cell of 32 formula units, Hf16Zr16O63Se. Structures were searched with the learned potential PET-MAD, which also proposed the steps, and relaxed on r²SCAN+rVV10's forces at the k-point (¼, ¼, ¼). Values in r²SCAN, PBEsol and LDA are each relaxed again in that functional, on its own lattice, and HSE06's are single points on the r²SCAN+rVV10 structures. Energies, gaps and charges are taken on four k-points that include Γ, after a search for lower electronic states, which also tries spin in the main method, and in the others if the gap is narrow. A gap is between the last filled and the first empty level there, a defect's included. The smooth cutoff is centred at 570 eV, or 510 eV in HSE06. The cell's edges are free and its angles held, but for the monoclinic phase's own. The polar phase's long axis is a, its polar and spacer layers alternate along b, and its polar axis is c. Space groups are those of the pure oxides. Each phase was tested for a plateau by relaxing its atoms further, towards 0.001 eV/Å, and then its cell if they moved, and any fall of over 0.5 meV per formula unit was kept. The cations are in one fixed quasi-random arrangement. Coordinations are Hoppe's effective ones, with their weighted bond lengths. PET-MAD tried each compensating vacancy or guest anion on each site in turn, separately in each stress-free phase. The search for the tetragonal phase leans against forms in which Hf and Zr lose their eighth bond, and of two searches for a sevenfold phase, one that keeps it whole is preferred to one that half collapses. Two cells' levels are lined up by the mean electrostatic potential at their O atoms. There is no vibrational, surface or interface energy.", "known_errors": ["The checks against measurements give mean differences, for r²SCAN+rVV10 unless another method is named. Our marks were set beforehand. A value's is in brackets, and changes between compositions or stresses have to be within 50% of their size, with 80% going the right way.", "The polar phase's lattice constants, against measured ones of HfO2 with Ce, Y or Zr and of ZrO2: 0.6% off on 16 values (mark 1%). This met our marks.", "The HSE06 gap, against a film of Hf0.5Zr0.5O2: 6% too high on 1 value (mark 10%). This met our marks.", "The tetragonal phase's energy over the monoclinic's at 0 K, against the heats of that change in hot HfO2 and ZrO2: 28% too high on 2 values (mark 30%); the change is 98% off. This missed our marks.", "Whether the dopants with which one lab found a high remanent polarisation (Y, La, Sr, Ba, Nd, Sm and Er) favour polar over monoclinic HfO2, at 6.25%, more than those with a low one (Al, Ga, In, Mg, Co and Ni): 42 of 42 pairs go the right way. This met our marks. The order within either group wasn't tested.", "Which way HfO2's phases move with more Y, Sr, Ba, Mg or Ce, against experiment: 5 of 6 go the right way. This met our marks. The wrong one is Mg's.", "Other dopants weren't checked, nor the effects of vacancies or strain.", "VASP's r²SCAN+rVV10 differs by 6% on 23 energies (of 36 meV per formula unit on average).", "In undoped crystals, on 33 energies (of 47 meV per formula unit on average), the differences from the RPA are 6% for r²SCAN+rVV10, 33% for r²SCAN, 13% for PBEsol, 35% for LDA and 50% for HSE06.", "A doped cell's stress-free phases are searched twice, the second time harder. So a lower form may remain.", "Another quasi-random arrangement of the dopants changed 84 energies between phases by 24% on average, and 28 meV per formula unit at most."], "doubts": ["Some of these results are doubtful; see the notes after them."], "energy_over_the_polar_phase_meV_per_formula_unit": {"monoclinic (P2₁/c)": {"r²SCAN+rVV10": -45.5, "r²SCAN": -58.5, "PBEsol": -59.6, "LDA": -50.5, "HSE06": -65.7, "methods_agree_on_the_sign": "yes"}, "antipolar orthorhombic (Pbca)": {"r²SCAN+rVV10": -17.6, "r²SCAN": -13.3, "PBEsol": -14.4, "LDA": -17.1, "HSE06": -9.9, "methods_agree_on_the_sign": "yes"}, "tetragonal (P4₂/nmc)": {"r²SCAN+rVV10": 53.5, "PBEsol": 51.3, "LDA": 49.9, "HSE06": 48.2, "methods_agree_on_the_sign": "yes among these, but there is no value in r²SCAN"}, "non-polar orthorhombic (Pbcn)": {"r²SCAN+rVV10": 60.5, "r²SCAN": 21.0, "PBEsol": 61.1, "HSE06": -1.1, "methods_agree_on_the_sign": "too close to tell among these, but there is no value in LDA"}}, "lowest_of_these": {"r²SCAN+rVV10": "monoclinic", "r²SCAN": "monoclinic", "PBEsol": "monoclinic", "LDA": "monoclinic", "HSE06": "monoclinic"}, "changes": {"from": "Hf0.5Zr0.5O2, stress-free", "the monoclinic (P2₁/c) phase's energy over the polar phase's, in meV per formula unit": {"r²SCAN+rVV10": -6.6, "r²SCAN": -2.8, "PBEsol": -3.2, "LDA": -6.3, "HSE06": -0.1, "methods_agree_on_the_sign": "too close to tell"}, "the antipolar orthorhombic (Pbca) phase's energy over the polar phase's, in meV per formula unit": {"r²SCAN+rVV10": -0.8, "r²SCAN": -0.3, "PBEsol": -0.4, "LDA": -1.2, "HSE06": 0.6, "methods_agree_on_the_sign": "too close to tell"}, "the tetragonal (P4₂/nmc) phase's energy over the polar phase's, in meV per formula unit": {"r²SCAN+rVV10": -0.4, "PBEsol": 0.8, "LDA": 10.7, "HSE06": -6.0, "methods_agree_on_the_sign": "no among these, but there is no value in r²SCAN"}, "the non-polar orthorhombic (Pbcn) phase's energy over the polar phase's, in meV per formula unit": {"r²SCAN+rVV10": -27.8, "r²SCAN": -25.5, "PBEsol": -24.4, "HSE06": -20.6, "methods_agree_on_the_sign": "yes among these, but there is no value in LDA"}, "the polar phase's gap, in eV": {"r²SCAN+rVV10": -1.11, "r²SCAN": -1.1, "PBEsol": -1.02, "LDA": -1.09, "HSE06": -1.39, "methods_agree_on_the_sign": "yes"}, "the polar phase's last filled and first empty levels, in eV": {"HSE06": [1.18, -0.21]}}, "phases": {"polar orthorhombic (Pca2₁)": {"search": "PET-MAD relaxed 91 starts, of which 91 kept this phase, and r²SCAN+rVV10 refined 16.", "r²SCAN+rVV10": {"a_b_c_A": [5.263, 5.07, 5.089], "volume_per_cation_site_A3": 33.95, "by_element": {"Hf": {"coordination": 6.7, "bond_A": 2.137, "bader_charge_e": 2.72}, "Zr": {"coordination": 6.6, "bond_A": 2.149, "bader_charge_e": 2.68}, "O": {"coordination": 3.4, "bond_A": 2.141, "bader_charge_e": -1.35}, "Se": {"coordination": 3.7, "bond_A": 2.574, "bader_charge_e": -1.03}}, "mean_anion_shifts_from_fluorite_A": {"tetragonal_along_a": 0.34, "polar_along_c": 0.285, "antipolar_along_c": 0.296}, "rms_shift_from_the_pure_phase_A": 0.14}, "r²SCAN": {"a_b_c_A": [5.278, 5.083, 5.104]}, "PBEsol": {"a_b_c_A": [5.255, 5.064, 5.082]}, "LDA": {"a_b_c_A": [5.211, 5.026, 5.038]}, "gap_eV": {"r²SCAN+rVV10": 3.47, "r²SCAN": 3.48, "PBEsol": 3.01, "LDA": 2.96, "HSE06": 4.33}, "lowest_sites_found": [{"what": "Se", "bonded_sites": ["Hf", "Zr", "Zr"]}]}, "monoclinic (P2₁/c)": {"search": "PET-MAD relaxed 91 starts, of which 91 kept this phase, and r²SCAN+rVV10 refined 18.", "r²SCAN+rVV10": {"a_b_c_A": [5.247, 5.122, 5.246], "angles_deg": [90.0, 90.0, 99.0], "volume_per_cation_site_A3": 34.82, "by_element": {"Hf": {"coordination": 6.7, "bond_A": 2.132, "bader_charge_e": 2.71}, "Zr": {"coordination": 6.7, "bond_A": 2.149, "bader_charge_e": 2.68}, "O": {"coordination": 3.4, "bond_A": 2.139, "bader_charge_e": -1.35}, "Se": {"coordination": 3.7, "bond_A": 2.57, "bader_charge_e": -1.04}}}, "r²SCAN": {"a_b_c_A": [5.282, 5.145, 5.248], "angles_deg": [90.0, 90.0, 99.2]}, "PBEsol": {"a_b_c_A": [5.255, 5.123, 5.235], "angles_deg": [90.0, 90.0, 99.4]}, "LDA": {"a_b_c_A": [5.201, 5.078, 5.2], "angles_deg": [90.0, 90.0, 99.3]}, "gap_eV": {"r²SCAN+rVV10": 3.23, "r²SCAN": 3.21, "PBEsol": 2.68, "LDA": 2.63, "HSE06": 4.08}, "last_filled_and_first_empty_levels'_shifts_from_the_polar_phase_eV": {"HSE06": [0.17, -0.07]}, "lowest_sites_found": [{"what": "Se", "bonded_sites": ["Hf", "Hf", "Zr"]}]}, "antipolar orthorhombic (Pbca)": {"search": "PET-MAD relaxed 91 starts, of which 91 kept this phase, and r²SCAN+rVV10 refined 18.", "r²SCAN+rVV10": {"a_b_c_A": [5.262, 5.038, 5.079], "volume_per_cation_site_A3": 33.66, "by_element": {"Hf": {"coordination": 6.7, "bond_A": 2.138, "bader_charge_e": 2.71}, "Zr": {"coordination": 6.8, "bond_A": 2.155, "bader_charge_e": 2.68}, "O": {"coordination": 3.4, "bond_A": 2.144, "bader_charge_e": -1.35}, "Se": {"coordination": 3.6, "bond_A": 2.533, "bader_charge_e": -1.02}}}, "r²SCAN": {"a_b_c_A": [5.271, 5.052, 5.095]}, "PBEsol": {"a_b_c_A": [5.254, 5.032, 5.072]}, "LDA": {"a_b_c_A": [5.215, 4.993, 5.028]}, "gap_eV": {"r²SCAN+rVV10": 3.33, "r²SCAN": 3.33, "PBEsol": 2.83, "LDA": 2.77, "HSE06": 4.2}, "last_filled_and_first_empty_levels'_shifts_from_the_polar_phase_eV": {"HSE06": [0.11, -0.02]}, "lowest_sites_found": [{"what": "Se", "bonded_sites": ["Hf", "Hf", "Zr"]}]}, "tetragonal (P4₂/nmc)": {"search": "PET-MAD relaxed 131 starts, of which 84 kept this phase, and r²SCAN+rVV10 refined 18.", "r²SCAN+rVV10": {"a_b_c_A": [5.246, 5.112, 5.099], "volume_per_cation_site_A3": 34.19, "by_element": {"Hf": {"coordination": 6.4, "bond_A": 2.132, "bader_charge_e": 2.72}, "Zr": {"coordination": 6.2, "bond_A": 2.136, "bader_charge_e": 2.69}, "O": {"coordination": 3.2, "bond_A": 2.135, "bader_charge_e": -1.36}, "Se": {"coordination": 3.9, "bond_A": 2.572, "bader_charge_e": -1.07}}, "rms_shift_from_the_pure_phase_A": 0.25, "share_of_Hf_and_Zr_with_eight_bonds_of_those_that_vacancies_allow": 0.62}, "PBEsol": {"a_b_c_A": [5.227, 5.111, 5.092]}, "LDA": {"a_b_c_A": [5.159, 5.069, 5.053]}, "gap_eV": {"r²SCAN+rVV10": 3.72, "PBEsol": 3.21, "LDA": 3.09, "HSE06": 4.62}, "last_filled_and_first_empty_levels'_shifts_from_the_polar_phase_eV": {"HSE06": [-0.06, 0.23]}, "lowest_sites_found": [{"what": "Se", "bonded_sites": ["Hf", "Hf", "Hf", "Zr"]}]}, "non-polar orthorhombic (Pbcn)": {"search": "PET-MAD relaxed 91 starts, of which 91 kept this phase, and r²SCAN+rVV10 refined 17.", "r²SCAN+rVV10": {"a_b_c_A": [5.675, 4.99, 5.211], "volume_per_cation_site_A3": 36.9, "by_element": {"Hf": {"coordination": 5.8, "bond_A": 2.082, "bader_charge_e": 2.73}, "Zr": {"coordination": 5.6, "bond_A": 2.103, "bader_charge_e": 2.69}, "O": {"coordination": 2.9, "bond_A": 2.092, "bader_charge_e": -1.36}, "Se": {"coordination": 3.9, "bond_A": 2.581, "bader_charge_e": -1.07}}}, "r²SCAN": {"a_b_c_A": [5.734, 4.978, 5.239]}, "PBEsol": {"a_b_c_A": [5.682, 4.982, 5.206]}, "gap_eV": {"r²SCAN+rVV10": 3.86, "r²SCAN": 3.81, "PBEsol": 3.33, "HSE06": 4.73}, "last_filled_and_first_empty_levels'_shifts_from_the_polar_phase_eV": {"HSE06": [-0.16, 0.24]}, "lowest_sites_found": [{"what": "Se", "bonded_sites": ["Hf", "Zr", "Zr"]}]}}, "r²SCAN+rVV10_structure_of_the_polar_phase": {"cell_A": [[10.526, 0.0, 0.0], [0.0, 10.141, 0.0], [0.0, 0.0, 10.178]], "fractional_positions": {"Hf": "0.0113 0.0112 0.9996; 0.0230 0.0161 0.5021; 0.9812 0.2435 0.7512; 0.0172 0.5114 0.5023; 0.9859 0.7361 0.2448; 0.2684 0.2426 0.4951; 0.2645 0.7433 0.5036; 0.4869 0.2366 0.2448; 0.4810 0.2429 0.7404; 0.5141 0.5062 0.0007; 0.5143 0.5058 0.5054; 0.4719 0.7131 0.2581; 0.7323 0.0119 0.7426; 0.7629 0.2412 0.0014; 0.7648 0.2489 0.5005; 0.7604 0.7448 0.9977", "Zr": "0.9846 0.2471 0.2493; 0.0116 0.5107 0.9967; 0.9838 0.7449 0.7531; 0.2324 0.0081 0.2446; 0.2318 0.0099 0.7472; 0.2622 0.2432 0.9976; 0.2298 0.5037 0.2483; 0.2350 0.5093 0.7512; 0.2635 0.7453 0.0006; 0.5134 0.0243 0.9791; 0.5166 0.0103 0.4889; 0.4825 0.7468 0.7521; 0.7837 0.9869 0.2869; 0.7328 0.5090 0.2516; 0.7326 0.5079 0.7544; 0.7637 0.7370 0.5083", "O": "0.1262 0.1464 0.1226; 0.1223 0.1465 0.3729; 0.1327 0.1487 0.6232; 0.1123 0.1449 0.8732; 0.0645 0.4124 0.1774; 0.1801 0.4093 0.4292; 0.0639 0.4111 0.6809; 0.1808 0.4126 0.9306; 0.1288 0.6446 0.1252; 0.1139 0.6479 0.3775; 0.1342 0.6444 0.6270; 0.1142 0.6461 0.8763; 0.0645 0.9103 0.1773; 0.1816 0.9113 0.4327; 0.0639 0.9116 0.6758; 0.1786 0.9134 0.9298; 0.3705 0.1042 0.1143; 0.3680 0.1089 0.3690; 0.3815 0.1058 0.6172; 0.3639 0.1138 0.8649; 0.3153 0.3368 0.1810; 0.4362 0.3384 0.4330; 0.3149 0.3420 0.6747; 0.4306 0.3434 0.9238; 0.3758 0.5966 0.1241; 0.3608 0.5978 0.3809; 0.3839 0.6076 0.6278; 0.3644 0.6094 0.8781; 0.3102 0.8292 0.1885; 0.4322 0.8306 0.4444; 0.3099 0.8390 0.6844; 0.4274 0.8471 0.9305; 0.6099 0.1756 0.1002; 0.6336 0.1568 0.3691; 0.6301 0.1482 0.6171; 0.6195 0.1507 0.8590; 0.5603 0.4188 0.1901; 0.6854 0.4191 0.4385; 0.5646 0.4120 0.6820; 0.6819 0.4122 0.9348; 0.6287 0.6465 0.1275; 0.6131 0.6446 0.3811; 0.6332 0.6446 0.6301; 0.6117 0.6446 0.8789; 0.6928 0.9174 0.4596; 0.5613 0.9169 0.6845; 0.6792 0.9119 0.9236; 0.8790 0.1054 0.1317; 0.8834 0.1222 0.3884; 0.8826 0.1075 0.6284; 0.8636 0.1053 0.8778; 0.8140 0.3410 0.1794; 0.9301 0.3527 0.4269; 0.8140 0.3411 0.6830; 0.9309 0.3419 0.9279; 0.8802 0.6030 0.1245; 0.8675 0.6158 0.3758; 0.8849 0.6080 0.6259; 0.8622 0.6103 0.8757; 0.8220 0.8333 0.1713; 0.9209 0.8648 0.4061; 0.8170 0.8397 0.6832; 0.9303 0.8418 0.9312", "Se": "0.5604 0.9349 0.2119"}}, "notes_on_the_results": {"doubts": ["The cell that is listed as tetragonal is so only on average. It has distorted with the cell's own period, and only 62% of the Hf and Zr that could have eight bonds keep them. An undistorted tetragonal phase would lie higher.", "In r²SCAN, the tetragonal phase relaxed to a structure nearer to the polar phase. It ended 0.10 Å rms from the pure polar phase, with 0 atoms over 0.7 Å from its sites, and 2% of the way to the antipolar phase.", "In LDA, the Pbcn phase relaxed to a structure nearer to the tetragonal phase. It ended 0.27 Å rms from the pure tetragonal phase, with 1 atom over 0.7 Å from its sites, and 14% of the way to the polar phase."]}, "run_times": ["one phase's search with PET-MAD, and its r²SCAN+rVV10 relaxations in our DFT code, 10 runs (96 atoms): 590 to 3,833 s each on 8 vCPUs (AMD EPYC, AMD EPYC 9755, Intel Xeon).", "tighter r²SCAN+rVV10 relaxations of the phases in our DFT code, 5 runs (96 atoms): 64 to 109 s each on 8 vCPUs (AMD EPYC 9755).", "r²SCAN+rVV10 single points in our DFT code, with a search for lower electronic states and Bader charges (96 atoms): 1,929 s on 8 vCPUs (AMD EPYC 9755).", "the phases, bands and saddle relaxed again in r²SCAN, in our DFT code, with steps from PET-MAD (96 atoms): 2,887 s on 8 vCPUs (AMD EPYC 9755).", "tighter r²SCAN relaxations of the phases in our DFT code (96 atoms): 258 s on 8 vCPUs (AMD EPYC 9755).", "r²SCAN single points in our DFT code, with a search for lower electronic states (96 atoms): 795 s on 8 vCPUs (AMD EPYC 9755).", "the phases, bands and saddle relaxed again in PBEsol, in our DFT code, with steps from PET-MAD (96 atoms): 2,498 s on 8 vCPUs (AMD EPYC 9755).", "tighter PBEsol relaxations of the phases in our DFT code (96 atoms): 274 s on 8 vCPUs (AMD EPYC 9755).", "PBEsol single points in our DFT code, with a search for lower electronic states (96 atoms): 255 s on 8 vCPUs (AMD EPYC 9755).", "the phases, bands and saddle relaxed again in LDA, in our DFT code, with steps from PET-MAD (96 atoms): 2,740 s on 8 vCPUs (AMD EPYC 9755).", "tighter LDA relaxations of the phases in our DFT code (96 atoms): 202 s on 8 vCPUs (AMD EPYC 9755).", "LDA single points in our DFT code, with a search for lower electronic states (96 atoms): 180 s on 8 vCPUs (AMD EPYC 9755).", "HSE06 single points in our DFT code, with a search for lower electronic states, 2 runs (96 atoms): 77 to 89 s each on one H100.", "r²SCAN+rVV10 single points in our DFT code, with a search for lower electronic states (96 atoms): 196 s on 8 vCPUs (AMD EPYC 9755)."]}